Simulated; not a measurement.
{"formula": "MgAg", "space_group": "Pm-3m", "property": "the elastic constants, and the bulk, shear and Young's moduli", "method": {"name": "small strains, starting from the crystal as relaxed in PBE+D3", "program": "our DFT code", "run_in": "PBE+D3", "as_run": ["Our DFT code strained the relaxed crystal, in PBE+D3."], "in_general": "The cell is strained slightly along each independent direction, its atoms are relaxed, and the elastic constants are read from the stresses, in the ground state's own method and magnetic order. The moduli are Hill's means for a dense polycrystal at 0 K. They say how a perfect crystal gives at first, and nothing of when it yields or breaks. Our DFT code, VASP or ABINIT gives the forces and stresses, and our own scripts fit the constants to them. Outside our DFT code they also relax the atoms, and they correct VASP's stress for its cutoff."}, "notes": ["Our DFT code strained the relaxed crystal, in PBE+D3."], "caution": "Some of these results are doubtful; see the notes after them.", "values": {"bulk_modulus_in_GPa": 75, "shear_modulus_in_GPa": 34, "Young's_modulus_in_GPa": 88}, "structure": {"cell": {"a": 3.269}, "sites": [["Mg", "1a", 0, 0, 0], ["Ag", "1b", 0.5, 0.5, 0.5]], "relaxed_in": "PBE+D3", "starting_structure": "a measured one from the Crystallography Open Database"}, "notes_on_the_results": {"notes": ["Elastic constants in GPa (atoms relaxed under strains of about 2%): C₁₁ = 94.1, C₁₂ = 65.2, C₄₄ = 59.0.", "A polycrystal, by Hill's mean: bulk modulus 74.8 GPa, shear modulus 33.8 GPa, Young's modulus 88.1 GPa, Poisson's ratio 0.30. The crystal is so anisotropic that the mean is only a rough guide, since Reuss's and Voigt's bounds put the shear modulus between 26.5 and 41.2 GPa."]}, "run_times": {"this_calculation": ["Our DFT code, PBE+D3 relaxation in a fixed cell for the elastic constants, 2 runs (2 atoms, 25×25×25 k-mesh, 1 step): 4 to 5 s each on 16 vCPUs (AMD EPYC)."]}}